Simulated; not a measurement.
{"formula": "Co3Se4", "space_group": "Fd-3m", "property": "lattice thermal conductivity", "of": {"temperature_K": 600}, "method": {"name": "the phonons' Boltzmann equation with three-phonon, four-phonon and isotope scattering but none by spins, and wave-like tunnelling between branches, on forces from r²SCAN", "program": "The DFT code, phono3py 4.13 and FourPhonon 1.3, with our own scripts for the force constants", "known_error": "In our test of r²SCAN near 300 K on 44 crystals that are bonded in three dimensions, it lay typically 13% above single crystals' measured values and 50% above polycrystals', and one in ten was off by a factor of 2. None of those was a metal or a magnet, or held hydrogen."}, "notes": ["The conductivity is a mean over directions, for the perfect lattice as it is at 0 K, whether or not that survives to this temperature.", "The force constants were fitted to the forces in 44 randomly displaced supercells, with Born charges found by perturbation theory with PBEsol+U, on the crystal as relaxed in that, with a U of 3.32 eV on Co.", "The forces are those of the antiferromagnetic state that was calculated, at 0 K. Heat that the spins carry is left out, and so is their scattering of phonons. That scattering would lower the lattice's part, above all where the spins are disordered. In our test at 300 K, MnF₂, MnO and MnTe, and NiO and Fe₂O₃ with a U, came out at 0.7 to 1.4 times their measured conductivities, but Cr₂O₃ at 3.4 times.", "The strongest bonds set the cubic forces' share, which says little of a loosely held atom.", "The carriers' medians are weighted by the heat that each mode carries, and that of the free path needn't be the product of the other two. These medians follow whichever modes still carry the heat, so more scattering can raise them.", "Branches are counted from the lowest at each wavevector.", "The phonons' mesh has 729 wavevectors, and a listed mode's share of the heat is that of all its equivalent wavevectors together. The modes nearest Γ also stand for the longer waves that the mesh misses, so their shares, and those of the lowest frequencies, depend on the mesh.", "Tunnelling between branches is in the conductivity, and is left out of the shares of the heat and of the medians.", "The grains' walls are taken to scatter every phonon.", "An element's sites are numbered in the order in which the structure lists them.", "The heat capacity and the diffusivity too are the vibrations' alone.", "Wavevectors q are in the reciprocal axes of the conventional cell.", "The remaining notes are on the crystal's structure and ground state.", "r²SCAN's large moments can open a gap in a chalcogenide or pnictide of Fe, Co or Ni that is really a metal, as FeSe is, though a real gap may also be over twice as wide.", "r²SCAN can choose the wrong magnetic order, or give one to a crystal that really has none."], "caution": "The crystal's structure or ground state is in some doubt; see the notes after the results.", "structure": {"origin_choice": 2, "cell": {"a": 9.983}, "sites": [["Co", "8a", 0.125, 0.125, 0.125], ["Co", "16d", 0.5, 0.5, 0.5], ["Se", "32e", 0.2618, 0.2618, 0.2618]], "relaxed_in": "r²SCAN", "starting_structure": "a calculated one from the Materials Project"}, "values": {"conductivity_W_per_m_K": 8.0, "isotopically_pure_conductivity_W_per_m_K": 8.2, "conductivity_in_100_nm_grains_W_per_m_K": 5.2, "frequency_below_which_heat_is_carried_in_100_nm_grains_cm-1": {"50%": 75, "90%": 164}, "percent_of_heat_by_the_lowest_three_branches_in_100_nm_grains": 65, "lattice_thermal_diffusivity_mm2_per_s": 3.5, "isochoric_heat_capacity_MJ_per_m3_K": 2.28, "heat_carriers": {"median_free_path_nm": 44, "median_speed_km_per_s": 2.6, "median_lifetime_ps": 16, "percent_of_heat_capacity_that_carries_half_the_heat": 1.6}, "frequency_below_which_heat_is_carried_cm-1": {"50%": 61, "90%": 148}, "percent_of_heat_by_frequency_cm-1": {"0 to 20": 7, "20 to 40": 18, "40 to 60": 24, "60 to 80": 20, "80 to 100": 8, "100 to 120": 6, "120 to 140": 5, "140 to 160": 4, "160 to 180": 3, "over 180": 5}, "percent_of_heat_by_branch": {"1": 24, "2": 29, "3": 23, "4": 2, "5": 2, "6": 2, "7 to 42": 18}, "modes_that_carry_the_most_heat": [{"branch": 3, "at": "q = (1/3, 1/9, 1/9)", "equivalent_wavevectors": 24, "frequency_cm-1": 58, "speed_km_per_s": 4.5, "lifetime_ps": 21, "percent_of_heat": 3.8}, {"branch": 3, "at": "q = (1/9, 1/9, 1/9)", "equivalent_wavevectors": 8, "frequency_cm-1": 32, "speed_km_per_s": 4.9, "lifetime_ps": 37, "percent_of_heat": 3.8}, {"branch": 1, "at": "q = (1/9, 1/9, 1/9)", "equivalent_wavevectors": 8, "frequency_cm-1": 17, "speed_km_per_s": 2.6, "lifetime_ps": 110, "percent_of_heat": 3.3}, {"branch": 2, "at": "q = (1/9, 1/9, 1/9)", "equivalent_wavevectors": 8, "frequency_cm-1": 17, "speed_km_per_s": 2.6, "lifetime_ps": 110, "percent_of_heat": 3.3}, {"branch": 3, "at": "q = (2/9, 2/9, 0)", "equivalent_wavevectors": 12, "frequency_cm-1": 50, "speed_km_per_s": 4.6, "lifetime_ps": 31, "percent_of_heat": 3.2}, {"branch": 1, "at": "q = (2/9, 0, 0)", "equivalent_wavevectors": 6, "frequency_cm-1": 21, "speed_km_per_s": 2.8, "lifetime_ps": 100, "percent_of_heat": 2.4}, {"branch": 2, "at": "q = (2/9, 0, 0)", "equivalent_wavevectors": 6, "frequency_cm-1": 21, "speed_km_per_s": 2.8, "lifetime_ps": 100, "percent_of_heat": 2.4}, {"branch": 2, "at": "q = (1/3, 1/9, 1/9)", "equivalent_wavevectors": 24, "frequency_cm-1": 34, "speed_km_per_s": 2.6, "lifetime_ps": 35, "percent_of_heat": 2.2}], "heat_capacity_weighted_anharmonic_linewidth_percent_of_frequency": 0.9, "cubic_forces_at_classical_thermal_displacements_percent_of_harmonic": 23, "four_phonon_percent_of_heat_carrying_phonons_scattering": 9, "tunnelling_percent_of_conductivity": 4}, "ground_state": {"method": "r²SCAN", "program": "dft", "energy_above_hull_meV_per_atom": 0, "magnetic_order": "antiferromagnetic", "kind_of_order_is_decided_in_this_method": false}, "notes_on_the_results": {"notes": ["The conductivity would be 10% higher without four-phonon scattering, and 1% lower in the relaxation-time approximation.", "Our own correction for the longest sound waves, which phono3py's mesh samples poorly, gives 9% of the conductivity.", "Tunnelling isn't calculated again for the mean values without four-phonon scattering, with one isotope of each element and in grains, but is held at 0.31 W/(m K).", "By the fitted force constants, the lowest optical mode at Γ is 117 cm⁻¹, with 71% of its kinetic energy on Se and 29% on Co (29% on Co2); and the lowest mode of the waves that double the cell, at L, is 62 cm⁻¹, moving the atoms mostly across the wavevector, with 68% of its kinetic energy on Se and 32% on Co (24% on Co2).", "A separate calculation of its harmonic spectrum, by frozen waves, found no imaginary mode at its own wavevectors.", "The remaining notes are on the crystal's structure and ground state.", "The magnetic order is undecided, since the states that were compared may fill their orbitals differently."]}, "run_times": {"this_property": ["Drawing of randomly displaced supercells: 1 s on 4 vCPUs (Intel Xeon).", "r²SCAN single point, 48 runs (spin-polarised): from 66 s (42 atoms, 24 k-points) to 11 min (56 atoms, 24 k-points) on 16 vCPUs (AMD EPYC), summing to 2.2 h.", "PBEsol+U single point, 5 runs (14 atoms, spin-polarised): from 7 s (3×3×3 k-mesh, light settings) to 25 s (6×6×6 k-mesh) on 4 vCPUs (AMD EPYC), summing to 75 s.", "PBEsol+U search for the lowest filling of the orbitals, 2 runs (14 atoms, 2×2×2 k-mesh, spin-polarised, light settings): 5 to 98 s each on 4 vCPUs (AMD EPYC).", "PBEsol+U relaxation (14 atoms, 4×4×4 k-mesh, spin-polarised, 5 steps): 24 s on 4 vCPUs (AMD EPYC).", "PBEsol+U single point with band energies, 3 runs (14 atoms, 6×6×6 k-mesh, spin-polarised): from 34 s (bands at 30 k-points) to 46 s (bands at 34 k-points) on 4 vCPUs (AMD EPYC), summing to 2.0 min.", "PBEsol+U DFPT permittivity and Born charges with their ground state (14 atoms, 6×6×6 k-mesh, 10×10×10 k-mesh for the field's response in a reduced basis, spin-polarised): 5.0 min on 32 vCPUs (AMD EPYC).", "phono3py and FourPhonon, phonon Boltzmann transport with three-phonon scattering and randomly sampled four-phonon processes, after a fit of force constants to given forces (14 atoms, 729 three-phonon q-points): 73 s on 16 vCPUs (Intel Xeon).", "Together these used 38 vCPU-hours."]}}